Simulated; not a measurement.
{"series": "dissociative adsorption, as the site changes (reaction: Si₃H₈(g) → SiH(SiH₃)₂* + H*; crystal: Si; face: (110); cover of the other sites: H)", "what_changes": "the site", "about": "These values are gathered from the members' own records, and the series may have further members that aren't given here. A pair of members is compared in the methods that have both. The methods disagree on it if two put it in opposite orders, each by more than any stated margin, and it's otherwise too close to tell if one is within that margin. Signs are counted likewise. A percentage is null where the mean size is within the margin. Agreement between methods doesn't show that they're right.", "quantities": [{"quantity": "the barrier from the lowest earlier minimum on the surface to the saddle, in eV", "methods_and_checks": [{"for": ["at two bonded surface atoms (bare Si and bare Si)"], "about": "Plane-wave PAW DFT on slabs in the DFT code, with no zero-point terms. A learned potential proposed the structures, r²SCAN+rVV10 converged them, and any other method is a single point on those. This sort of step missed our check against measurements. Against 3 measured activation energies of hydrides' and HCl's sticking on Si(001) and Ge(001), with zero-point terms added and the lowest of our mechanisms for each, r²SCAN+rVV10 was off by 0.33 eV on average (98% of their mean size), and too low in each. On the same structures the error was 0.26 eV (77%) in HSE06-D3(BJ), 0.21 eV (62%) in rev-vdW-DF2, 0.19 eV (57%) in RPBE. An apparent activation energy of sticking is only a rough measure of the saddle's energy from the gas. RPBE has no dispersion term, so can put a state that dispersion binds, as it does a large adsorbed molecule, far too high. The methods' agreement is therefore also counted without it. A value “on a cluster” is a hybrid's on the slab, corrected to the named method on a cluster that is cut from it, and so isn't independent of that hybrid's."}, {"for": ["at two top atoms that face each other across a trough (bare Si and bare Si)"], "about": "Plane-wave PAW DFT on slabs in the DFT code, with no zero-point terms. A learned potential proposed the structures, r²SCAN+rVV10 converged them, and any other method is a single point on those. This sort of step missed our check against measurements. Against 3 measured activation energies of hydrides' and HCl's sticking on Si(001) and Ge(001), with zero-point terms added and the lowest of our mechanisms for each, r²SCAN+rVV10 was off by 0.33 eV on average (98% of their mean size), and too low in each. On the same structures the error was 0.26 eV (77%) in HSE06-D3(BJ), 0.21 eV (62%) in rev-vdW-DF2, 0.19 eV (57%) in RPBE. An apparent activation energy of sticking is only a rough measure of the saddle's energy from the gas. RPBE has no dispersion term, so can put a state that dispersion binds, as it does a large adsorbed molecule, far too high. The methods' agreement is therefore also counted without it."}], "members": [{"member": "at two bonded surface atoms (bare Si and bare Si)", "r²SCAN+rVV10": 0.37, "CCSD(T) on a cluster": 0.45, "HSE06-D3(BJ)": 0.36, "rev-vdW-DF2": 0.39, "RPBE": 0.31, "ωB97M-V on a cluster": 0.48}, {"member": "at two top atoms that face each other across a trough (bare Si and bare Si)", "note": "Its own record lists a doubt. Its saddle is very loose, or another motion's.", "r²SCAN+rVV10": 0.02, "HSE06-D3(BJ)": 0.04, "rev-vdW-DF2": 0.01, "RPBE": 0.01}], "agreement": {"margin": 0.03, "all methods but CCSD(T) on a cluster and RPBE and ωB97M-V on a cluster": {"on_each_member's_sign": {"agree": 1, "disagree": 0, "too_close_to_tell": 1}, "on_each_pair's_order": {"agree": 1, "disagree": 0}}, "all methods": {"on_each_member's_sign": {"agree": 1, "disagree": 0, "too_close_to_tell": 1}, "on_each_pair's_order": {"agree": 1, "disagree": 0}}, "HSE06-D3(BJ) against r²SCAN+rVV10": {"on_each_member's_sign": {"agree": 1, "disagree": 0, "too_close_to_tell": 1}, "on_each_pair's_order": {"agree": 1, "disagree": 0}, "mean_difference": 0.005, "mean_absolute_difference_as_percent_of_the_mean_size": 7.7, "mean_absolute_difference_in_changes_between_members_as_percent_of_their_mean_size": 8.6}, "rev-vdW-DF2 against r²SCAN+rVV10": {"on_each_member's_sign": {"agree": 1, "disagree": 0, "too_close_to_tell": 1}, "on_each_pair's_order": {"agree": 1, "disagree": 0}, "mean_difference": 0.005, "mean_absolute_difference_as_percent_of_the_mean_size": 7.7, "mean_absolute_difference_in_changes_between_members_as_percent_of_their_mean_size": 8.6}, "RPBE against r²SCAN+rVV10": {"on_each_member's_sign": {"agree": 1, "disagree": 0, "too_close_to_tell": 1}, "on_each_pair's_order": {"agree": 1, "disagree": 0}, "mean_difference": -0.035, "mean_absolute_difference_as_percent_of_the_mean_size": 17.9, "mean_absolute_difference_in_changes_between_members_as_percent_of_their_mean_size": 14.3}}}, {"quantity": "the largest rise on the whole way from the reactants to the products, any desorption included, in eV", "methods_and_checks": [{"for": ["at two bonded surface atoms (bare Si and bare Si)"], "about": "Plane-wave PAW DFT on slabs in the DFT code, with no zero-point terms. A learned potential proposed the structures, r²SCAN+rVV10 converged them, and any other method is a single point on those. This sort of step missed our check against measurements. Against 3 measured activation energies of hydrides' and HCl's sticking on Si(001) and Ge(001), with zero-point terms added and the lowest of our mechanisms for each, r²SCAN+rVV10 was off by 0.33 eV on average (98% of their mean size), and too low in each. On the same structures the error was 0.26 eV (77%) in HSE06-D3(BJ), 0.21 eV (62%) in rev-vdW-DF2, 0.19 eV (57%) in RPBE. An apparent activation energy of sticking is only a rough measure of the saddle's energy from the gas. RPBE has no dispersion term, so can put a state that dispersion binds, as it does a large adsorbed molecule, far too high. The methods' agreement is therefore also counted without it. A value “on a cluster” is a hybrid's on the slab, corrected to the named method on a cluster that is cut from it, and so isn't independent of that hybrid's."}, {"for": ["at two top atoms that face each other across a trough (bare Si and bare Si)"], "about": "Plane-wave PAW DFT on slabs in the DFT code, with no zero-point terms. A learned potential proposed the structures, r²SCAN+rVV10 converged them, and any other method is a single point on those. This sort of step missed our check against measurements. Against 3 measured activation energies of hydrides' and HCl's sticking on Si(001) and Ge(001), with zero-point terms added and the lowest of our mechanisms for each, r²SCAN+rVV10 was off by 0.33 eV on average (98% of their mean size), and too low in each. On the same structures the error was 0.26 eV (77%) in HSE06-D3(BJ), 0.21 eV (62%) in rev-vdW-DF2, 0.19 eV (57%) in RPBE. An apparent activation energy of sticking is only a rough measure of the saddle's energy from the gas. RPBE has no dispersion term, so can put a state that dispersion binds, as it does a large adsorbed molecule, far too high. The methods' agreement is therefore also counted without it."}], "members": [{"member": "at two bonded surface atoms (bare Si and bare Si)", "r²SCAN+rVV10": 0.37, "CCSD(T) on a cluster": 0.45, "HSE06-D3(BJ)": 0.36, "rev-vdW-DF2": 0.39, "RPBE": 0.56, "ωB97M-V on a cluster": 0.48}, {"member": "at two top atoms that face each other across a trough (bare Si and bare Si)", "note": "Its own record lists a doubt. Its saddle is very loose, or another motion's.", "r²SCAN+rVV10": 0.02, "HSE06-D3(BJ)": 0.04, "rev-vdW-DF2": 0.01, "RPBE": 0.4}], "agreement": {"margin": 0.03, "all methods but CCSD(T) on a cluster and RPBE and ωB97M-V on a cluster": {"on_each_member's_sign": {"agree": 1, "disagree": 0, "too_close_to_tell": 1}, "on_each_pair's_order": {"agree": 1, "disagree": 0}}, "all methods": {"on_each_member's_sign": {"agree": 1, "disagree": 0, "too_close_to_tell": 1}, "on_each_pair's_order": {"agree": 1, "disagree": 0}}, "HSE06-D3(BJ) against r²SCAN+rVV10": {"on_each_member's_sign": {"agree": 1, "disagree": 0, "too_close_to_tell": 1}, "on_each_pair's_order": {"agree": 1, "disagree": 0}, "mean_difference": 0.005, "mean_absolute_difference_as_percent_of_the_mean_size": 7.7, "mean_absolute_difference_in_changes_between_members_as_percent_of_their_mean_size": 8.6}, "rev-vdW-DF2 against r²SCAN+rVV10": {"on_each_member's_sign": {"agree": 1, "disagree": 0, "too_close_to_tell": 1}, "on_each_pair's_order": {"agree": 1, "disagree": 0}, "mean_difference": 0.005, "mean_absolute_difference_as_percent_of_the_mean_size": 7.7, "mean_absolute_difference_in_changes_between_members_as_percent_of_their_mean_size": 8.6}, "RPBE against r²SCAN+rVV10": {"on_each_member's_sign": {"agree": 1, "disagree": 0, "too_close_to_tell": 1}, "on_each_pair's_order": {"agree": 1, "disagree": 0}, "mean_difference": 0.285, "mean_absolute_difference_as_percent_of_the_mean_size": 146.2, "mean_absolute_difference_in_changes_between_members_as_percent_of_their_mean_size": 54.3}}}, {"quantity": "the saddle's energy from the gas, in eV", "methods_and_checks": [{"for": ["at two bonded surface atoms (bare Si and bare Si)"], "about": "Plane-wave PAW DFT on slabs in the DFT code, with no zero-point terms. A learned potential proposed the structures, r²SCAN+rVV10 converged them, and any other method is a single point on those. This sort of step missed our check against measurements. Against 3 measured activation energies of hydrides' and HCl's sticking on Si(001) and Ge(001), with zero-point terms added and the lowest of our mechanisms for each, r²SCAN+rVV10 was off by 0.33 eV on average (98% of their mean size), and too low in each. On the same structures the error was 0.26 eV (77%) in HSE06-D3(BJ), 0.21 eV (62%) in rev-vdW-DF2, 0.19 eV (57%) in RPBE. An apparent activation energy of sticking is only a rough measure of the saddle's energy from the gas. RPBE has no dispersion term, so can put a state that dispersion binds, as it does a large adsorbed molecule, far too high. The methods' agreement is therefore also counted without it. A value “on a cluster” is a hybrid's on the slab, corrected to the named method on a cluster that is cut from it, and so isn't independent of that hybrid's."}, {"for": ["at two top atoms that face each other across a trough (bare Si and bare Si)"], "about": "Plane-wave PAW DFT on slabs in the DFT code, with no zero-point terms. A learned potential proposed the structures, r²SCAN+rVV10 converged them, and any other method is a single point on those. This sort of step missed our check against measurements. Against 3 measured activation energies of hydrides' and HCl's sticking on Si(001) and Ge(001), with zero-point terms added and the lowest of our mechanisms for each, r²SCAN+rVV10 was off by 0.33 eV on average (98% of their mean size), and too low in each. On the same structures the error was 0.26 eV (77%) in HSE06-D3(BJ), 0.21 eV (62%) in rev-vdW-DF2, 0.19 eV (57%) in RPBE. An apparent activation energy of sticking is only a rough measure of the saddle's energy from the gas. RPBE has no dispersion term, so can put a state that dispersion binds, as it does a large adsorbed molecule, far too high. The methods' agreement is therefore also counted without it."}], "members": [{"member": "at two bonded surface atoms (bare Si and bare Si)", "r²SCAN+rVV10": -0.26, "CCSD(T) on a cluster": -0.21, "HSE06-D3(BJ)": -0.48, "rev-vdW-DF2": -0.22, "RPBE": 0.56, "ωB97M-V on a cluster": -0.24}, {"member": "at two top atoms that face each other across a trough (bare Si and bare Si)", "note": "Its own record lists a doubt. Its saddle is very loose, or another motion's.", "r²SCAN+rVV10": -0.32, "HSE06-D3(BJ)": -0.57, "rev-vdW-DF2": -0.53, "RPBE": 0.4}], "agreement": {"margin": 0.03, "all methods but CCSD(T) on a cluster and RPBE and ωB97M-V on a cluster": {"on_each_member's_sign": {"agree": 2, "disagree": 0}, "on_each_pair's_order": {"agree": 1, "disagree": 0}}, "all methods": {"on_each_member's_sign": {"agree": 0, "disagree": 2}, "on_each_pair's_order": {"agree": 1, "disagree": 0}}, "HSE06-D3(BJ) against r²SCAN+rVV10": {"on_each_member's_sign": {"agree": 2, "disagree": 0}, "on_each_pair's_order": {"agree": 1, "disagree": 0}, "mean_difference": -0.235, "mean_absolute_difference_as_percent_of_the_mean_size": 81.0, "mean_absolute_difference_in_changes_between_members_as_percent_of_their_mean_size": 50.0}, "rev-vdW-DF2 against r²SCAN+rVV10": {"on_each_member's_sign": {"agree": 2, "disagree": 0}, "on_each_pair's_order": {"agree": 1, "disagree": 0}, "mean_difference": -0.085, "mean_absolute_difference_as_percent_of_the_mean_size": 43.1, "mean_absolute_difference_in_changes_between_members_as_percent_of_their_mean_size": 416.7}, "RPBE against r²SCAN+rVV10": {"on_each_member's_sign": {"agree": 0, "disagree": 2}, "on_each_pair's_order": {"agree": 1, "disagree": 0}, "mean_difference": 0.77, "mean_absolute_difference_as_percent_of_the_mean_size": 265.5, "mean_absolute_difference_in_changes_between_members_as_percent_of_their_mean_size": 166.7}}}, {"quantity": "the adsorption energy, in eV", "methods_and_checks": [{"for": ["at two bonded surface atoms (bare Si and bare Si)"], "about": "Plane-wave PAW DFT on slabs in the DFT code, with no zero-point terms. A learned potential proposed the structures, r²SCAN+rVV10 converged them, and any other method is a single point on those. This sort of step missed our check against measurements. Against 3 measured activation energies of hydrides' and HCl's sticking on Si(001) and Ge(001), with zero-point terms added and the lowest of our mechanisms for each, r²SCAN+rVV10 was off by 0.33 eV on average (98% of their mean size), and too low in each. On the same structures the error was 0.26 eV (77%) in HSE06-D3(BJ), 0.21 eV (62%) in rev-vdW-DF2, 0.19 eV (57%) in RPBE. An apparent activation energy of sticking is only a rough measure of the saddle's energy from the gas. RPBE has no dispersion term, so can put a state that dispersion binds, as it does a large adsorbed molecule, far too high. The methods' agreement is therefore also counted without it. A value “on a cluster” is a hybrid's on the slab, corrected to the named method on a cluster that is cut from it, and so isn't independent of that hybrid's."}, {"for": ["at two top atoms that face each other across a trough (bare Si and bare Si)"], "about": "Plane-wave PAW DFT on slabs in the DFT code, with no zero-point terms. A learned potential proposed the structures, r²SCAN+rVV10 converged them, and any other method is a single point on those. This sort of step missed our check against measurements. Against 3 measured activation energies of hydrides' and HCl's sticking on Si(001) and Ge(001), with zero-point terms added and the lowest of our mechanisms for each, r²SCAN+rVV10 was off by 0.33 eV on average (98% of their mean size), and too low in each. On the same structures the error was 0.26 eV (77%) in HSE06-D3(BJ), 0.21 eV (62%) in rev-vdW-DF2, 0.19 eV (57%) in RPBE. An apparent activation energy of sticking is only a rough measure of the saddle's energy from the gas. RPBE has no dispersion term, so can put a state that dispersion binds, as it does a large adsorbed molecule, far too high. The methods' agreement is therefore also counted without it."}], "members": [{"member": "at two bonded surface atoms (bare Si and bare Si)", "r²SCAN+rVV10": -0.62, "CCSD(T) on a cluster": -0.65, "HSE06-D3(BJ)": -0.84, "rev-vdW-DF2": -0.61, "RPBE": 0.24, "ωB97M-V on a cluster": -0.73}, {"member": "at two top atoms that face each other across a trough (bare Si and bare Si)", "note": "Its own record lists a doubt.", "r²SCAN+rVV10": -0.33, "HSE06-D3(BJ)": -0.61, "rev-vdW-DF2": -0.54, "RPBE": 0.4}], "agreement": {"margin": 0.03, "all methods but CCSD(T) on a cluster and RPBE and ωB97M-V on a cluster": {"on_each_member's_sign": {"agree": 2, "disagree": 0}, "on_each_pair's_order": {"agree": 1, "disagree": 0}}, "all methods": {"on_each_member's_sign": {"agree": 0, "disagree": 2}, "on_each_pair's_order": {"agree": 1, "disagree": 0}}, "HSE06-D3(BJ) against r²SCAN+rVV10": {"on_each_member's_sign": {"agree": 2, "disagree": 0}, "on_each_pair's_order": {"agree": 1, "disagree": 0}, "mean_difference": -0.25, "mean_absolute_difference_as_percent_of_the_mean_size": 52.6, "mean_absolute_difference_in_changes_between_members_as_percent_of_their_mean_size": 20.7}, "rev-vdW-DF2 against r²SCAN+rVV10": {"on_each_member's_sign": {"agree": 2, "disagree": 0}, "on_each_pair's_order": {"agree": 1, "disagree": 0}, "mean_difference": -0.1, "mean_absolute_difference_as_percent_of_the_mean_size": 23.2, "mean_absolute_difference_in_changes_between_members_as_percent_of_their_mean_size": 75.9}, "RPBE against r²SCAN+rVV10": {"on_each_member's_sign": {"agree": 0, "disagree": 2}, "on_each_pair's_order": {"agree": 1, "disagree": 0}, "mean_difference": 0.795, "mean_absolute_difference_as_percent_of_the_mean_size": 167.4, "mean_absolute_difference_in_changes_between_members_as_percent_of_their_mean_size": 44.8}}}, {"quantity": "the reaction energy, in eV", "methods_and_checks": [{"for": ["at two bonded surface atoms (bare Si and bare Si)"], "about": "Plane-wave PAW DFT on slabs in the DFT code, with no zero-point terms. A learned potential proposed the structures, r²SCAN+rVV10 converged them, and any other method is a single point on those. This sort of step missed our check against measurements. Against 3 measured activation energies of hydrides' and HCl's sticking on Si(001) and Ge(001), with zero-point terms added and the lowest of our mechanisms for each, r²SCAN+rVV10 was off by 0.33 eV on average (98% of their mean size), and too low in each. On the same structures the error was 0.26 eV (77%) in HSE06-D3(BJ), 0.21 eV (62%) in rev-vdW-DF2, 0.19 eV (57%) in RPBE. An apparent activation energy of sticking is only a rough measure of the saddle's energy from the gas. RPBE has no dispersion term, so can put a state that dispersion binds, as it does a large adsorbed molecule, far too high. The methods' agreement is therefore also counted without it. A value “on a cluster” is a hybrid's on the slab, corrected to the named method on a cluster that is cut from it, and so isn't independent of that hybrid's."}, {"for": ["at two top atoms that face each other across a trough (bare Si and bare Si)"], "about": "Plane-wave PAW DFT on slabs in the DFT code, with no zero-point terms. A learned potential proposed the structures, r²SCAN+rVV10 converged them, and any other method is a single point on those. This sort of step missed our check against measurements. Against 3 measured activation energies of hydrides' and HCl's sticking on Si(001) and Ge(001), with zero-point terms added and the lowest of our mechanisms for each, r²SCAN+rVV10 was off by 0.33 eV on average (98% of their mean size), and too low in each. On the same structures the error was 0.26 eV (77%) in HSE06-D3(BJ), 0.21 eV (62%) in rev-vdW-DF2, 0.19 eV (57%) in RPBE. An apparent activation energy of sticking is only a rough measure of the saddle's energy from the gas. RPBE has no dispersion term, so can put a state that dispersion binds, as it does a large adsorbed molecule, far too high. The methods' agreement is therefore also counted without it."}], "members": [{"member": "at two bonded surface atoms (bare Si and bare Si)", "r²SCAN+rVV10": -2.58, "CCSD(T) on a cluster": -2.66, "HSE06-D3(BJ)": -2.77, "rev-vdW-DF2": -2.36, "RPBE": -1.52, "ωB97M-V on a cluster": -2.65}, {"member": "at two top atoms that face each other across a trough (bare Si and bare Si)", "note": "Its own record lists a doubt.", "r²SCAN+rVV10": -2.58, "HSE06-D3(BJ)": -2.84, "rev-vdW-DF2": -2.58, "RPBE": -1.7}], "agreement": {"margin": 0.03, "all methods but CCSD(T) on a cluster and RPBE and ωB97M-V on a cluster": {"on_each_member's_sign": {"agree": 2, "disagree": 0}, "on_each_pair's_order": {"agree": 0, "disagree": 0, "too_close_to_tell": 1}}, "all methods": {"on_each_member's_sign": {"agree": 2, "disagree": 0}, "on_each_pair's_order": {"agree": 0, "disagree": 0, "too_close_to_tell": 1}}, "HSE06-D3(BJ) against r²SCAN+rVV10": {"on_each_member's_sign": {"agree": 2, "disagree": 0}, "on_each_pair's_order": {"agree": 0, "disagree": 0, "too_close_to_tell": 1}, "mean_difference": -0.225, "mean_absolute_difference_as_percent_of_the_mean_size": 8.7, "mean_absolute_difference_in_changes_between_members_as_percent_of_their_mean_size": null}, "rev-vdW-DF2 against r²SCAN+rVV10": {"on_each_member's_sign": {"agree": 2, "disagree": 0}, "on_each_pair's_order": {"agree": 0, "disagree": 0, "too_close_to_tell": 1}, "mean_difference": 0.11, "mean_absolute_difference_as_percent_of_the_mean_size": 4.3, "mean_absolute_difference_in_changes_between_members_as_percent_of_their_mean_size": null}, "RPBE against r²SCAN+rVV10": {"on_each_member's_sign": {"agree": 2, "disagree": 0}, "on_each_pair's_order": {"agree": 0, "disagree": 0, "too_close_to_tell": 1}, "mean_difference": 0.97, "mean_absolute_difference_as_percent_of_the_mean_size": 37.6, "mean_absolute_difference_in_changes_between_members_as_percent_of_their_mean_size": null}}}]}